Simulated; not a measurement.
{"formula": "Cu2MgF6", "space_group": "Pnnm", "property": "relaxed structure and formation energy", "method": {"name": "r²SCAN+U (U = 3 eV on Cu)", "program": "dft", "known_error": "On oxides, oxysalts and halides of mono- and divalent Cu in our tests, each left out of the fit of its elements' energies, it missed measured formation enthalpies by 0.02 eV per atom on average. Its competing phases and elements may have used any of our builds. Put on one zero, their energies agreed within 0.13 meV per atom in nine of ten, but about one magnetic run in fifty ended in another state."}, "notes": ["The hull is built from a list of measured and predicted phases of these elements, in the same method. Most of those were relaxed by a learned potential and then loosely by DFT, which in a few left the potential's cell as it was.", "The energies of the metals with a U, and of O₂, F₂ and Cl₂, each have a shift that is fitted to measured formation enthalpies.", "A label such as F1 counts that element's sites, in the structure's order.", "The formation energy is relative to Cu's fitted energy, hcp Mg and F₂'s fitted energy.", "Our list of phases has no other structure of this formula, so none was compared.", "In our tests on five chlorides and bromides, the gap in r²SCAN with a U was up to 1.5 eV too narrow. We have tested no fluoride, whose gap may be several eV too narrow.", "r²SCAN+U can choose the wrong magnetic order, or give one to a crystal that really has none."], "caution": "Some of these results are doubtful; see the notes after them.", "structure": {"cell": {"a": 4.575, "b": 5.538, "c": 8.388}, "sites": [["Cu", "4e", 0, 0, 0.1809], ["Mg", "2c", 0, 0.5, 0], ["F", "4g", 0.1873, 0.1678, 0], ["F", "8h", 0.25, 0.1418, 0.3338]], "relaxed_in": "r²SCAN+U (U = 3 eV on Cu)", "before_relaxation": {"source": "a calculated one from the Alexandria database", "space_group": "Pnnm", "cell": {"a": 4.66, "b": 5.641, "c": 8.47}, "sites": [["Cu", "4e", 0, 0, 0.1814], ["Mg", "2c", 0, 0.5, 0], ["F", "4g", 0.186, 0.1692, 0], ["F", "8h", 0.2498, 0.1417, 0.3331]]}}, "values": {"formation_energy_eV_per_atom": -2.49, "energy_above_hull_meV_per_atom": 46, "band_gap_eV": 3.05, "gap_is_direct": true, "least_direct_gap_eV": 3.05, "density_g_per_cm3": 4.15, "volume_Å3_per_atom": 11.81, "magnetic_order": "antiferromagnetic", "kind_of_order_is_decided_in_this_method": true, "net_moment_μB_per_formula_unit": 0.0, "dimensions_of_bonding": 3, "is_polar": false, "nearest_neighbours_Å": {"Cu–F": 1.89, "Mg–F": 1.97}, "neighbours": {"Cu": "6 F (2 at 1.89, 2 at 1.97 and 2 at 2.29 Å) [CuF₆ octahedron, uneven bonds, angles 77 to 99°]", "Mg": "6 F (4 at 1.97 and 2 at 2.03 Å) [MgF₆ octahedron, angles 83 to 97°]", "F1": "2 Cu at 1.97 Å and 1 Mg at 2.03 Å", "F2": "2 Cu at 1.89 and 2.29 Å and 1 Mg at 1.97 Å"}, "shortest_distances_of_other_pairs_Å": {"Cu–Cu": 3.04, "Cu–Mg": 3.16}, "lowest_mixture_of_other_formulas": [{"formula": "CuF2", "space_group": "P2_1/c", "share_of_atoms": 0.667, "formation_energy_eV_per_atom": -1.878, "structure_is_from": "the Materials Project"}, {"formula": "MgF2", "space_group": "P4_2/mnm", "share_of_atoms": 0.333, "formation_energy_eV_per_atom": -3.849, "structure_is_from": "the Materials Project"}], "energy_above_that_mixture_meV_per_atom": 46}, "notes_on_the_results": {"notes": ["DFT reaches this structure both by itself and after a learned potential has taken the relaxation's first steps. No distortion of lower symmetry was looked for, except any that an order of spins or orbitals brings, so the crystal may be unstable against one.", "Through its 6 F, Cu shares edges with 1 Cu and 2 Mg, and corners with 4 Cu (Cu–F–Cu 129°) and 2 Mg. Through its 6 F, Mg shares edges with 4 Cu, and corners with 4 Cu.", "Occupations of the d shells' natural orbitals, out of 1 for each spin, with U = 3 eV on Cu: Cu, majority 1.00 × 2, 0.99 × 3 and minority 1.00 × 2, 0.99 × 2, 0.20.", "The electrons with a U may settle in several states, and this is the lowest that a search found in this cell.", "The band gap is direct, at the zone-boundary point k = (0, 0, 0.5). The valence bands are as high at Γ, to within 0.01 eV. The conduction bands are as low at the zone-boundary point k = (0.5, 0.5, 0.5), to within 0.01 eV. Here k is in the reciprocal axes of the conventional cell."]}, "run_times": {"relaxation_and_ground_state": ["The learned potential PET-MAD, first guess at the structure, which DFT may not use (18 atoms): 15 s on 4 vCPUs (AMD EPYC).", "r²SCAN+U single point, 12 runs (18 atoms): from 9 s (48 k-points, light settings) to 28 s (48 k-points, spin-polarised, light settings) on 4 vCPUs (AMD EPYC), summing to 3.9 min.", "r²SCAN+U single point, 12 runs (spin-polarised, light settings): from 13 s to 27 s (both of those: 36 atoms, 24 k-points) on 16 vCPUs (AMD EPYC), summing to 3.6 min.", "r²SCAN+U search for the lowest filling of the orbitals, 3 runs (18 atoms, 18 k-points, spin-polarised, light settings): 27 s to 9.3 min each on 4 vCPUs (AMD EPYC), summing to 14 min.", "r²SCAN+U relaxation, 6 runs (18 atoms, spin-polarised): from 13 s (36 k-points, 6 steps) to 81 s (180 k-points, 4 steps) on 16 vCPUs (AMD EPYC), summing to 3.4 min.", "r²SCAN+U single point with band energies, 2 runs (18 atoms, 180 k-points, spin-polarised): 46 s (bands at 50 k-points) and 47 s (bands at 113 k-points) on 16 vCPUs (AMD EPYC).", "Together these used 3.5 vCPU-hours."]}}